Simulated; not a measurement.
{"formula": "ZrFe4B4", "space_group": "P4_2/nmc", "property": "optical response and colour of a metal", "method": {"name": "r²SCAN", "program": "dft", "known_error": "In our tests on 21 metals, its reflectance near 633 nm missed the measured one by 4 percentage points in the median, but by 19 to 28 in copper, TiN and AuAl₂, and in an earlier test by 38 in VN."}, "notes": ["The spectrum is that of independent particles, without local fields or spin–orbit coupling. The free electrons' damping isn't calculated, but taken as 0.1 eV. The transitions between bands are smeared by 0.1 eV, and their lifetimes, which would smooth peaks and dips, are left out.", "A reflectance is a flat surface's at normal incidence, and the colour is that of its mirror reflection in daylight. They and ε are means over polarisations. The film is free-standing and has that mean ε, and the sunlight is AM1.5G. The sphere is far smaller than the wavelength, and a value for a range is a mean over photon energy.", "These are the figures of the magnetic order that is given, and can change much with that order. The plasma energy and colour can be far off if the moments are false. Its magnetic order, with its orbitals, has less symmetry than the structure, and so adds to any difference between polarisations. Domains, or warmth, would average that part out.", "The lowest plasmon is taken as the first energy at which ε₁ rises through zero with an ε₂ under 2, or under 5 if that zero is sharp. The strongest peak of energy loss can lie far higher. Over 8 eV ε₁ often grazes zero, so the plasmon can be many eV wide, and another zero could have counted. Its energy hasn't been tested against measurement.", "The remaining notes are on the crystal's structure and ground state.", "r²SCAN puts the magnetic metals Cr, Fe and Co too low in energy beside many of their compounds, so one that has been made can seem unstable, most of all where that element is among its competing phases."], "caution": "The crystal's structure or ground state is in some doubt; see the notes after the results.", "values": {"unscreened_plasma_energy_of_free_electrons_eV": 1.7, "polarisation_of_plasmon_and_onset": "across c", "lowest_plasmon_eV": 23.12, "interband_onset_eV": null, "reflectance_percent": {"450 nm": 50, "550 nm": 54, "633 nm": 54, "650 nm": 54}, "permittivity_at_633_nm": {"ε1": 5.4, "ε2": 25}, "interband_ε2": {"0.5 eV": 57, "0.75 eV": 42, "1 eV": 42, "1.25 eV": 33, "1.5 eV": 32, "2 eV": 25, "3 eV": 15, "5 eV": 9.6}, "colour_CIELAB": {"L*": 78, "a*": -1, "b*": 4, "C*": 4}, "sunlight_absorbed_by_an_opaque_piece_percent": 44, "daylight_through_a_10_nm_film_percent": 19, "width_of_hyperbolic_range_eV": null, "absorption_of_a_small_sphere_in_water_um2_per_um3": {"400 to 700 nm": 13, "700 to 1350 nm": 3.9}, "mean_interband_ε2_from_800_to_2500_nm": 40}, "structure": {"origin_choice": 2, "cell": {"a": 4.964, "c": 6.815}, "sites": [["Zr", "2a", 0.75, 0.25, 0.75], ["Fe", "8g", 0.25, 0.5064, 0.6146], ["B", "8g", 0.25, 0.0743, 0.9077]], "relaxed_in": "r²SCAN", "starting_structure": "a calculated one from the Alexandria database"}, "ground_state": {"method": "r²SCAN", "program": "dft", "energy_above_hull_meV_per_atom": 210, "magnetic_order": "antiferromagnetic"}, "notes_on_the_results": {"notes": ["The free electrons' plasma energy is 1.70 eV (1.9 across c and 1.3 along c). The plasmon is given for light polarised across c, where the crystal conducts best. That polarisation's ε₁ first rises through zero at 0.14 eV, but with an ε₂ of 161 that is too damped to count as a plasmon. The lowest zero that is sharp, or has little loss, is the plasmon at 23.12 eV.", "For light polarised across c, the ε₂ of the transitions between bands is already over 1 at 0.3 eV, the lowest energy that is looked at, so no onset is given. A clear window, in which it stays under 1 just above the plasmon, is looked for only where the plasmon lies under 5 eV.", "At 633 nm, depending on the polarisation, the reflectance runs from 51 to 57%, a contrast of 6 points.", "The absorption of a small sphere of it in water has no strong, clear peak between 0.5 and 5 eV, but rises to 42 μm² per μm³ by 5 eV. The sphere's plasmon needs ε₁ near −3.5 and a small ε₂.", "From 5.36 eV to 6.54 eV, ε₁ is negative for one polarisation and positive for another, and that is the widest of several such stretches. But to count as hyperbolic it has to be larger in size than ε₂ in both, and no such range is 0.05 eV wide. Within that stretch it comes nearest at 5.81 eV, where ε is 1.3 + 9.9i across c and −1.8 + 11i along c.", "The order of its spins splits polarisations that the structure makes alike, so its contrast between polarisations and any hyperbolic range may owe something to that order, and aren't given as values.", "The remaining notes are on the crystal's structure and ground state.", "DFT often gives a metal weak moments that the real one lacks, so this one's may not be real.", "In its magnetic order, a distortion shifts atoms by up to 0.01 Å, which is averaged out in the structure that is given."]}, "run_times": {"this_property": ["r²SCAN single point with independent-particle optics (18 atoms, 500 k-points, 199 bands, k·p interpolation between the k-points, spin-polarised): 2.8 min on 16 vCPUs (AMD EPYC)."]}}